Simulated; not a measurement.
{"step": "Al(CH3)3Cl* + Rh(CO)2* → Al(CH3)2Cl* + Rh(CH3)(CO)2*", "face": "Rh(211)", "about": "Part of a network of reactions for the thermal atomic layer deposition of Rh on itself. The slab was cut from the crystal at rev-vdW-DF2's lattice (a = 3.811 Å), and is 8.4 Å thick, with its lowest 50% of atoms held. It has (111) terraces three atoms wide, between (100) steps. In rev-vdW-DF2's tests of this slab with Cl, CO and an adatom, a finer k-mesh than the energies' moved an energy of adsorption by up to 0.02 eV (1.3%), a wider cell (where the site was the same) by 0.006 eV (0.4%), and more held layers by 0.03 eV (1.7%), where the percentages are of those energies' mean size. The clean slab has no moment in rev-vdW-DF2, but r²SCAN+rVV10 has a magnetic state that is 2 meV an atom lower, which isn't used.", "method": "Plane-wave PAW DFT in our DFT code. rev-vdW-DF2 made the structures and vibrations, from starts that learned potentials proposed, and r²SCAN+rVV10, optB88-vdW and RPBE are single points on those structures. optB88-vdW is close kin to rev-vdW-DF2, so their agreement shows little, and RPBE has no dispersion, so it binds large fragments too weakly. A star marks what is adsorbed. Each fragment is alone in its cell on a clean face, where a film that grows is crowded and rough. Energies are electronic, with no zero-point energy unless they say so. The slab is Rh72, with its lowest 36 atoms held, in a cell of 1.07 nm² by 27.5 Å, with a dipole correction. Its k-mesh is 2×2 shifted for structures and 3×3 for energies, which are extrapolated from a Gaussian smearing of 0.2 eV. Each energy had a search for lower electronic states. rev-vdW-DF2's also tested for a magnet, and the other methods have spin only where it found one. Reactants and products are each at their lowest found, and apart, from runs that aren't among those timed here. For a metal complex that any cycle doses, a whole silane, H2, O2, O3 and N2O, that is only among the forms in which it lands from the gas.", "search": "The learned potential PET-MAD began 36 scans and 80 guesses with the bonds half made, and refined the lowest.", "known_errors": ["Against 9 binding energies of H, O and small molecules on Ru, Rh and Ir, derived from measurements, the mean absolute error was 0.33 eV (29% of the mean size) in rev-vdW-DF2, 0.49 (43%) in r²SCAN+rVV10, 0.33 (29%) in optB88-vdW and 0.29 (25%) in RPBE. In rev-vdW-DF2, all of them were too strong. RPBE's error is mostly that of NH₃ and two alkanes, which it binds too weakly or not at all. In rev-vdW-DF2, 7 differences between them of over 0.2 eV (0.61 on average) were 25% off, and 100% had the right sign. So rev-vdW-DF2 missed our pass mark (0.2 eV and 25%, with differences under 50% off and 85% right in sign). Trends between faces are barely tested. No measured case had a halogen, a precursor or a large ligand, or was on Mo or a compound.", "In all 26 whole reactions that were checked against tabulated enthalpies (of metal halides, carbonyls and RuO₄), all four methods put the way from the gaseous precursor to the film too far uphill, by a mean 1.6 to 1.9 eV a molecule (47% to 57% of the mean size). Their spread doesn't show this error, and how it's shared among the steps is unknown.", "A random 162 steps were searched again on PET-MAD alone, about three times as hard and from another seed. In rev-vdW-DF2 its top was over 0.1 eV lower (about 14% of a typical barrier) in 24, and that much higher in 11. Only 10 of the lower ones were converged saddles that lead to the products, and those were at most 0.5 eV lower.", "As a test of the program alone, VASP made r²SCAN+rVV10 single points on the same structures for 1099 steps of smaller fragments without spin. Its barriers differed from our DFT code's by a mean 0.004 eV (0.6% of their mean size), and by at most 0.03."], "outcome": "Its barrier is unknown, which doesn't show that the step is slow. The search with the potential found no path from these reactants to these products.", "reaction_energy_eV": {"rev-vdW-DF2": -1.39, "r²SCAN+rVV10": -1.43, "optB88-vdW": -1.3, "RPBE": -1.27, "range": "0.16 eV, 12% of their mean size (0.13 eV without RPBE)", "signs": "agree"}, "doubts": ["Some of these results are doubtful; see the notes after them."], "notes_on_the_results": {"doubts": ["Al(CH3)3Cl* has a pose 0.72 eV lower in rev-vdW-DF2 that counts as broken, though its Al–C distance is only 2.72 Å, so its energy depends on where a bond is taken to end."]}, "run_times": ["a search for a fragment's poses with the learned potential PET-MAD (134 atoms): 2,421 s on 16 vCPUs (Intel Xeon).", "a search for a step's saddles with the learned potential PET-MAD (139 atoms): 3,393 s on 16 vCPUs (Intel Xeon)."]}